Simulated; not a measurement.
{"formula": "K2Sb4O11", "space_group": "C2/m", "property": "lattice thermal conductivity", "of": {"temperature_K": 300}, "method": {"name": "the phonons' Boltzmann equation with three-phonon, four-phonon and isotope scattering, and wave-like tunnelling between branches, on forces from r²SCAN", "program": "The DFT code, phono3py 4.13 and FourPhonon 1.3, with our own scripts for the force constants", "known_error": "In our test of r²SCAN near 300 K on 7 crystals with such strongly damped phonons, it was typically a factor of 1.4 from the measured value, and mostly too low."}, "notes": ["The crystal is taken as perfectly ordered, and any mixing of its elements on one kind of site, as in a solid solution, would usually lower the conductivity, and greatly if their masses differ widely.", "The conductivity is a mean over directions, for the perfect lattice as it is at 0 K, whether or not that survives to this temperature.", "The force constants were fitted to the forces in 70 randomly displaced supercells, with Born charges found by perturbation theory with r²SCAN.", "The strongest bonds set the cubic forces' share, which says little of a loosely held atom.", "The carriers' medians are weighted by the heat that each mode carries, and that of the free path needn't be the product of the other two. These medians follow whichever modes still carry the heat, so more scattering can raise them.", "Branches are counted from the lowest at each wavevector.", "The phonons' mesh has 150 wavevectors, and a listed mode's share of the heat is that of all its equivalent wavevectors together. The modes nearest Γ also stand for the longer waves that the mesh misses, so their shares, and those of the lowest frequencies, depend on the mesh. The four-phonon rates are sampled at random, so the lifetime and share of a mode that is scattered mostly that way can be far off.", "Tunnelling between branches is in the conductivity, and is left out of the shares of the heat and of the medians.", "An element's sites are numbered in the order in which the structure lists them.", "Wavevectors q are in the reciprocal axes of the conventional cell.", "The values leave out spin–orbit coupling.", "The remaining notes are on the crystal's structure and ground state.", "The gap in r²SCAN is typically 20 to 30% too narrow, by our tests."], "caution": "Some of these results are doubtful; see the notes after them.", "values": {"conductivity_W_per_m_K": 0.97, "conductivity_by_axis_W_per_m_K": {"a": 0.77, "b": 1.1, "c": 1.0}, "principal_conductivities_W_per_m_K": [0.75, 1.1, 1.1], "isotopically_pure_conductivity_W_per_m_K": 0.97, "conductivity_in_100_nm_grains_W_per_m_K": 0.95, "conductivity_by_axis_within_one_100_nm_grain_W_per_m_K": {"a": 0.75, "b": 1.1, "c": 1.0}, "frequency_below_which_heat_is_carried_in_100_nm_grains_cm-1": {"50%": 185, "90%": 494}, "percent_of_heat_by_the_lowest_three_branches_in_100_nm_grains": 11, "lattice_thermal_diffusivity_mm2_per_s": 0.48, "isochoric_heat_capacity_MJ_per_m3_K": 2.0, "heat_carriers": {"median_free_path_nm": 1.6, "median_speed_km_per_s": 1.4, "median_lifetime_ps": 1.3, "percent_of_heat_capacity_that_carries_half_the_heat": 9.7}, "frequency_below_which_heat_is_carried_cm-1": {"50%": 181, "90%": 486}, "percent_of_heat_by_frequency_cm-1": {"0 to 100": 27, "100 to 200": 26, "200 to 300": 18, "300 to 400": 16, "400 to 500": 3, "500 to 600": 4, "600 to 700": 4, "over 700": 2}, "percent_of_heat_by_branch": {"1": 1, "2": 7, "3": 5, "4": 3, "5": 1, "6": 1, "7 to 102": 82}, "modes_that_carry_the_most_heat": [{"branch": 2, "at": "q = (1/3, 0, 0)", "equivalent_wavevectors": 2, "frequency_cm-1": 16, "speed_km_per_s": 2.8, "lifetime_ps": 14, "percent_of_heat": 2.2}, {"branch": 3, "at": "q = (0, 0, 1/5)", "equivalent_wavevectors": 2, "frequency_cm-1": 29, "speed_km_per_s": 3.0, "lifetime_ps": 5.0, "percent_of_heat": 1.8}, {"branch": 2, "at": "q = (0, 1/5, 0)", "equivalent_wavevectors": 2, "frequency_cm-1": 23, "speed_km_per_s": 2.6, "lifetime_ps": 5.8, "percent_of_heat": 1.6}, {"branch": 2, "at": "q = (1/3, 1/5, −1/5)", "equivalent_wavevectors": 4, "frequency_cm-1": 34, "speed_km_per_s": 2.2, "lifetime_ps": 2.3, "percent_of_heat": 0.6}, {"branch": 2, "at": "q = (1/3, 0, −1/5)", "equivalent_wavevectors": 2, "frequency_cm-1": 28, "speed_km_per_s": 2.5, "lifetime_ps": 2.8, "percent_of_heat": 0.6}, {"branch": 20, "at": "q = (1/3, 2/5, 2/5)", "equivalent_wavevectors": 4, "frequency_cm-1": 118, "speed_km_per_s": 2.8, "lifetime_ps": 1.4, "percent_of_heat": 0.4}, {"branch": 20, "at": "q = (2/3, 2/5, 2/5)", "equivalent_wavevectors": 4, "frequency_cm-1": 119, "speed_km_per_s": 2.8, "lifetime_ps": 1.4, "percent_of_heat": 0.4}, {"branch": 6, "at": "q = (0, 1/5, 1/5)", "equivalent_wavevectors": 4, "frequency_cm-1": 59, "speed_km_per_s": 2.1, "lifetime_ps": 1.6, "percent_of_heat": 0.4}], "heat_capacity_weighted_anharmonic_linewidth_percent_of_frequency": 7.2, "that_linewidth_without_four_phonon_scattering_percent": 3.7, "cubic_forces_at_classical_thermal_displacements_percent_of_harmonic": 14, "four_phonon_percent_of_heat_carrying_phonons_scattering": 19, "tunnelling_percent_of_conductivity": 41}, "structure": {"cell": {"a": 19.522, "b": 7.572, "c": 7.194, "beta": 94.77}, "sites": [["K", "4i", 0.0132, 0, 0.2623], ["K", "4i", 0.2424, 0, 0.0042], ["Sb", "4i", 0.4244, 0, 0.3842], ["Sb", "4i", 0.4282, 0, 0.9033], ["Sb", "8j", 0.1746, 0.2424, 0.4343], ["O", "4g", 0, 0.3282, 0], ["O", "4i", 0.1615, 0, 0.3534], ["O", "4i", 0.3331, 0, 0.4922], ["O", "4i", 0.3821, 0, 0.1346], ["O", "4i", 0.4765, 0, 0.6557], ["O", "8j", 0.0877, 0.2446, 0.5671], ["O", "8j", 0.1297, 0.3037, 0.1878], ["O", "8j", 0.2355, 0.2116, 0.6674]], "relaxed_in": "r²SCAN", "starting_structure": "a calculated one from the Materials Project"}, "ground_state": {"method": "r²SCAN", "program": "dft", "energy_above_hull_meV_per_atom": 0, "magnetic_order": "none"}, "notes_on_the_results": {"notes": ["The direction of the lowest principal value lies 15° from a.", "The conductivity would be 25% higher without four-phonon scattering, and 1% lower in the relaxation-time approximation.", "Our own correction for the longest sound waves, which phono3py's mesh samples poorly, gives 2% of the conductivity.", "The grains' walls are taken to scatter every phonon. The conductivity in grains includes 0.40 W/(m K) of tunnelling, which was calculated again with the walls' scattering added to the modes' widths. The values by axis within one grain include tunnelling.", "Tunnelling isn't calculated again for the mean values without four-phonon scattering and with one isotope of each element, but is held at 0.40 W/(m K).", "By the fitted force constants, the lowest optical mode at Γ is 22 cm⁻¹, moving the atoms mostly along b, with 96% of its kinetic energy on K (96% on K1); and the lowest mode of the waves that double the cell, at the zone-boundary point q = (1, 0, 0), is 20 cm⁻¹, moving the atoms mostly along b, with 89% of its kinetic energy on K (88% on K1). Under 40 cm⁻¹ the fit can be off by tens of cm⁻¹, and can hide a weak instability. A mode can be low because its atoms are heavy, so these shares needn't show which atom is held most loosely.", "At 300 K its phonons are strongly damped. Heat then also shifts their frequencies, which is left out, and can change the value by a third or more.", "A separate calculation of its harmonic spectrum, by frozen waves, found no imaginary mode at its own wavevectors."]}, "run_times": {"this_property": ["Drawing of randomly displaced supercells: 6 s on 4 vCPUs (AMD EPYC).", "r²SCAN single point, 74 runs: from 7 s (170 atoms, 1 k-point) to 83 s (170 atoms, 6 k-points) on 16 vCPUs, summing to 37 min.", "r²SCAN DFPT permittivity and Born charges with their ground state (34 atoms, 36 k-points, further k-points of its own for the field's response): 52 s on 16 vCPUs (Intel Xeon).", "phono3py and FourPhonon, phonon Boltzmann transport with three-phonon scattering and randomly sampled four-phonon processes, after a fit of force constants to given forces (34 atoms, 150 three-phonon q-points): 14 min on 16 vCPUs (Intel Xeon).", "Together these used 14 vCPU-hours."]}}